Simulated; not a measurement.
{"formula": "CaAl2Sb2O7", "space_group": "R32", "property": "lattice thermal conductivity", "of": {"temperature_K": 300}, "method": {"name": "the phonons' Boltzmann equation with three-phonon, four-phonon and isotope scattering, and wave-like tunnelling between branches, on forces from r²SCAN", "program": "The DFT code, phono3py 4.13 and FourPhonon 1.3, with our own scripts for the force constants", "known_error": "In our test of r²SCAN near 300 K on 44 crystals that are bonded in three dimensions, it lay typically 13% above single crystals' measured values and 50% above polycrystals', and one in ten was off by a factor of 2."}, "notes": ["The crystal is taken as perfectly ordered, and any mixing of its elements on one kind of site, as in a solid solution, would usually lower the conductivity, and greatly if their masses differ widely.", "The conductivity is a mean over directions, for the perfect lattice as it is at 0 K, whether or not that survives to this temperature.", "The force constants were fitted to the forces in 118 randomly displaced supercells, with Born charges found by perturbation theory with r²SCAN.", "The strongest bonds set the cubic forces' share, which says little of a loosely held atom.", "The carriers' medians are weighted by the heat that each mode carries, and that of the free path needn't be the product of the other two. These medians follow whichever modes still carry the heat, so more scattering can raise them.", "Branches are counted from the lowest at each wavevector.", "The phonons' mesh has 729 wavevectors, and a listed mode's share of the heat is that of all its equivalent wavevectors together. The modes nearest Γ also stand for the longer waves that the mesh misses, so their shares, and those of the lowest frequencies, depend on the mesh.", "Tunnelling between branches is in the conductivity, and is left out of the shares of the heat and of the medians.", "An element's sites are numbered in the order in which the structure lists them.", "Wavevectors q are in the reciprocal axes of the conventional cell.", "The values leave out spin–orbit coupling.", "The remaining notes are on the crystal's structure and ground state.", "The gap in r²SCAN is typically 20 to 30% too narrow, by our tests."], "structure": {"cell": {"a": 5.271, "c": 22.7}, "sites": [["Ca", "3a", 0, 0, 0], ["Al", "6c", 0, 0, 0.4239], ["Sb", "6c", 0, 0, 0.2221], ["O", "3b", 0, 0, 0.5], ["O", "18f", -0.0004, 0.6311, 0.0654]], "relaxed_in": "r²SCAN", "starting_structure": "a calculated one, made by putting other elements into a structure from the Materials Project or the Crystallography Open Database and relaxing it with the learned potential PET-OMat"}, "values": {"conductivity_W_per_m_K": 5.1, "conductivity_by_axis_W_per_m_K": {"a": 5.6, "b": 5.6, "c": 4.0}, "isotopically_pure_conductivity_W_per_m_K": 5.1, "conductivity_in_100_nm_grains_W_per_m_K": 3.3, "conductivity_by_axis_within_one_100_nm_grain_W_per_m_K": {"a": 3.6, "b": 3.6, "c": 2.9}, "frequency_below_which_heat_is_carried_in_100_nm_grains_cm-1": {"50%": 66, "90%": 169}, "percent_of_heat_by_the_lowest_three_branches_in_100_nm_grains": 59, "lattice_thermal_diffusivity_mm2_per_s": 2.5, "isochoric_heat_capacity_MJ_per_m3_K": 2.01, "heat_carriers": {"median_free_path_nm": 35, "median_speed_km_per_s": 2.7, "median_lifetime_ps": 13, "percent_of_heat_capacity_that_carries_half_the_heat": 0.96}, "frequency_below_which_heat_is_carried_cm-1": {"50%": 49, "90%": 127}, "percent_of_heat_by_frequency_cm-1": {"0 to 25": 9, "25 to 50": 43, "50 to 75": 18, "75 to 100": 15, "100 to 125": 6, "125 to 150": 2, "150 to 175": 1, "175 to 200": 1, "200 to 225": 0, "225 to 250": 1, "over 250": 5}, "percent_of_heat_by_branch": {"1": 17, "2": 30, "3": 23, "4": 8, "5": 8, "6": 4, "7 to 36": 10}, "modes_that_carry_the_most_heat": [{"branch": 3, "at": "q = (1/9, 0, 0)", "equivalent_wavevectors": 6, "frequency_cm-1": 46, "speed_km_per_s": 5.4, "lifetime_ps": 36, "percent_of_heat": 8.4}, {"branch": 2, "at": "q = (1/9, 0, 0)", "equivalent_wavevectors": 6, "frequency_cm-1": 25, "speed_km_per_s": 3.0, "lifetime_ps": 74, "percent_of_heat": 5.4}, {"branch": 3, "at": "q = (0, 1/9, 1/3)", "equivalent_wavevectors": 6, "frequency_cm-1": 47, "speed_km_per_s": 5.0, "lifetime_ps": 25, "percent_of_heat": 3.9}, {"branch": 3, "at": "q = (1/9, 0, 1/3)", "equivalent_wavevectors": 6, "frequency_cm-1": 48, "speed_km_per_s": 5.0, "lifetime_ps": 20, "percent_of_heat": 3.2}, {"branch": 3, "at": "q = (0, 0, 1/3)", "equivalent_wavevectors": 2, "frequency_cm-1": 26, "speed_km_per_s": 5.3, "lifetime_ps": 56, "percent_of_heat": 2.3}, {"branch": 1, "at": "q = (1/9, 0, 1/3)", "equivalent_wavevectors": 6, "frequency_cm-1": 26, "speed_km_per_s": 2.8, "lifetime_ps": 44, "percent_of_heat": 2.2}, {"branch": 2, "at": "q = (1/9, 0, 1/3)", "equivalent_wavevectors": 6, "frequency_cm-1": 29, "speed_km_per_s": 3.7, "lifetime_ps": 24, "percent_of_heat": 2.1}, {"branch": 2, "at": "q = (1/9, 1/9, 1/3)", "equivalent_wavevectors": 12, "frequency_cm-1": 40, "speed_km_per_s": 2.7, "lifetime_ps": 27, "percent_of_heat": 2.0}], "heat_capacity_weighted_anharmonic_linewidth_percent_of_frequency": 1.8, "cubic_forces_at_classical_thermal_displacements_percent_of_harmonic": 16, "four_phonon_percent_of_heat_carrying_phonons_scattering": 7, "tunnelling_percent_of_conductivity": 4}, "ground_state": {"method": "r²SCAN", "program": "dft", "energy_above_hull_meV_per_atom": 54, "magnetic_order": "none"}, "notes_on_the_results": {"notes": ["The conductivity would be 8% higher without four-phonon scattering, and unchanged in the relaxation-time approximation.", "Our own correction for the longest sound waves, which phono3py's mesh samples poorly, gives 14% of the conductivity.", "The grains' walls are taken to scatter every phonon. The conductivity in grains includes 0.19 W/(m K) of tunnelling, which was calculated again with the walls' scattering added to the modes' widths. The values by axis within one grain include tunnelling.", "Tunnelling isn't calculated again for the mean values without four-phonon scattering and with one isotope of each element, but is held at 0.19 W/(m K).", "By the fitted force constants, the lowest optical mode at Γ is 55 cm⁻¹, moving the atoms mostly perpendicular to c, with 59% of its kinetic energy on Sb and 31% on O (30% on O2); and the lowest mode of the waves that double the cell, at q = (0, 0, 3/2), is 35 cm⁻¹, moving the atoms mostly perpendicular to c, with 61% of its kinetic energy on Sb and 26% on O (25% on O2). Under 40 cm⁻¹ the fit can be off by tens of cm⁻¹, and can hide a weak instability. A mode can be low because its atoms are heavy, so these shares needn't show which atom is held most loosely.", "A separate calculation of its harmonic spectrum, by frozen waves, found no imaginary mode at its own wavevectors."]}, "run_times": {"this_property": ["Drawing of randomly displaced supercells: 1 s on 4 vCPUs (Intel Xeon).", "r²SCAN single point, 58 runs: from 14 s (36 atoms, 2×2×2 k-mesh) to 28 s (60 atoms, 4 k-points) on 4 vCPUs (AMD EPYC), summing to 19 min.", "r²SCAN single point, 64 runs: from 7 s to 12 s (both of those: 60 atoms, 2×2×2 k-mesh) on 16 vCPUs (AMD EPYC), summing to 9.5 min.", "r²SCAN DFPT permittivity and Born charges with their ground state (12 atoms, 49 k-points, further k-points of its own for the field's response): 11 s on 16 vCPUs (AMD EPYC).", "phono3py and FourPhonon, phonon Boltzmann transport with three-phonon scattering and randomly sampled four-phonon processes, after a fit of force constants to given forces (12 atoms, 729 three-phonon q-points): 4.3 min on 16 vCPUs (AMD EPYC).", "Together these used 5.0 vCPU-hours."]}}